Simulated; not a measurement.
{"formula": "RbMnO4", "space_group": "Pnma", "property": "phonon spectrum", "method": {"name": "harmonic phonons by finite displacements in r²SCAN", "program": "The DFT code for the forces and phonopy 4.13 for the interpolation, with our own scripts for the force constants and sums", "known_error": "In our tests of r²SCAN on insulators without moments, the highest optical frequency at Γ, without any longitudinal shift, was typically 1.3% from the measured one (91 crystals) and the entropy at 298 K 1.2% (62), with nine in ten within about 6 and 4%, but one soft polar mode was 30% too low."}, "notes": ["The force constants are from frozen waves at 8 distinct wavevectors, on a superlattice that is at least 11 Å across.", "The LO–TO splitting is from Born charges and ε∞ found by perturbation theory with r²SCAN.", "The optical frequencies at Γ are without the shift of the longitudinal modes.", "The sums over the modes are given whether or not the crystal survives to each temperature, and leave out anharmonicity and thermal expansion.", "An instability between the calculated wavevectors could be missed, as could a weak one to a uniform strain.", "The Debye temperature is that of a Debye spectrum with the same mean frequency, and can lie far from the usual one, which rests on the sound waves.", "The dispersion's lines are in the reciprocal axes of the conventional cell, and run from Γ up to the wave that doubles the primitive cell. A point with * is interpolated, which is least sure for the lowest branches, and can make a real mode imaginary. At ζ = 0 the longitudinal modes have their shift for that direction.", "Wavevectors q are in the reciprocal axes of the conventional cell.", "The remaining notes are on the crystal's structure and ground state.", "The gap in r²SCAN is typically 20 to 30% too narrow, by our tests."], "caution": "Some of these results are doubtful; see the notes after them.", "structure": {"cell": {"a": 9.574, "b": 5.62, "c": 7.626}, "sites": [["Rb", "4c", 0.1904, 0.25, 0.1513], ["Mn", "4c", 0.0467, 0.25, 0.7058], ["O", "4c", 0.1427, 0.25, 0.5354], ["O", "4c", 0.3855, 0.25, 0.8469], ["O", "8d", 0.0795, 0.0185, 0.8203]], "relaxed_in": "r²SCAN", "starting_structure": "a measured one from the Crystallography Open Database"}, "values": {"has_imaginary_modes": null, "highest_frequency_cm-1": 1027, "optical_frequencies_at_gamma_cm-1": [14, 30, 34, 44, 48, 50, 51, 51, 53, 64, 64, 74, 74, 75, 80, 85, 85, 91, 94, 95, 101, 101, 101, 103, 105, 107, 110, 115, 119, 119, 123, 125, 126, 373, 376, 377, 380, 380, 382, 382, 385, 419, 419, 420, 424, 427, 428, 428, 430, 433, 435, 436, 437, 938, 938, 938, 939, 964, 964, 974, 975, 977, 978, 980, 990, 992, 1000, 1009, 1024], "highest_longitudinal_frequency_at_gamma_cm-1": 1027, "frequencies_at_zone_boundary_cm-1": {"q = (0, 0, 1/2)": [16, 16, 25, 25, 43, 43, 51, 51, 55, 55, 63, 63, 69, 69, 73, 73, 75, 75, 79, 79, 90, 90, 96, 96, 96, 96, 104, 104, 110, 110, 116, 116, 127, 127, 128, 128, 374, 374, 378, 378, 378, 378, 386, 386, 420, 420, 421, 421, 428, 428, 429, 429, 434, 434, 437, 437, 938, 938, 939, 939, 966, 966, 975, 975, 978, 978, 987, 987, 1011, 1011, 1017, 1017], "q = (1/2, 0, 1/2)": [24, 24, 36, 36, 42, 42, 44, 44, 55, 55, 57, 57, 72, 72, 73, 73, 79, 79, 86, 86, 90, 90, 91, 91, 96, 96, 98, 98, 109, 109, 117, 117, 127, 127, 128, 128, 376, 376, 376, 376, 378, 378, 386, 386, 420, 420, 423, 423, 428, 428, 428, 428, 434, 434, 436, 436, 938, 938, 938, 938, 966, 966, 975, 975, 982, 982, 990, 990, 1000, 1000, 1022, 1022], "q = (1/2, 0, 0)": [24, 24, 27, 27, 36, 36, 47, 47, 52, 52, 52, 52, 59, 59, 76, 76, 76, 76, 82, 82, 94, 94, 96, 96, 100, 100, 103, 103, 108, 108, 121, 121, 122, 122, 135, 135, 376, 376, 377, 377, 381, 381, 384, 384, 419, 419, 424, 424, 427, 427, 429, 429, 434, 434, 437, 437, 938, 938, 938, 938, 964, 964, 976, 976, 981, 981, 983, 983, 1002, 1002, 1026, 1026], "q = (0, 1/2, 0)": [27, 27, 31, 31, 43, 43, 49, 49, 59, 59, 62, 62, 64, 64, 68, 68, 74, 74, 79, 79, 89, 89, 99, 99, 105, 105, 107, 107, 121, 121, 126, 126, 128, 128, 130, 130, 373, 373, 376, 376, 381, 381, 386, 386, 416, 416, 422, 422, 426, 426, 426, 426, 434, 434, 436, 436, 937, 937, 937, 937, 975, 975, 983, 983, 987, 987, 992, 992, 1002, 1002, 1005, 1005], "q = (1/2, 1/2, 0)": [34, 34, 34, 34, 47, 47, 47, 47, 57, 57, 57, 57, 68, 68, 68, 68, 71, 71, 71, 71, 97, 97, 97, 97, 110, 110, 110, 110, 122, 122, 122, 122, 128, 128, 128, 128, 374, 374, 374, 374, 384, 384, 384, 384, 419, 419, 419, 419, 426, 426, 426, 426, 435, 435, 435, 435, 937, 937, 937, 937, 983, 983, 983, 983, 986, 986, 986, 986, 1003, 1003, 1003, 1003], "q = (0, 1/2, 1/2)": [34, 34, 40, 40, 45, 45, 51, 51, 59, 59, 64, 64, 67, 67, 70, 70, 75, 75, 87, 87, 88, 88, 89, 89, 106, 106, 109, 109, 120, 120, 122, 122, 128, 128, 128, 128, 373, 373, 375, 375, 381, 381, 387, 387, 416, 416, 423, 423, 426, 426, 427, 427, 433, 433, 436, 436, 937, 937, 937, 937, 973, 973, 974, 974, 989, 989, 993, 993, 1000, 1000, 1011, 1011], "q = (1/2, 1/2, 1/2)": [43, 43, 43, 43, 50, 50, 50, 50, 59, 59, 59, 59, 64, 64, 64, 64, 80, 80, 80, 80, 88, 88, 88, 88, 114, 114, 114, 114, 118, 118, 118, 118, 127, 127, 127, 127, 374, 374, 374, 374, 384, 384, 384, 384, 419, 419, 419, 419, 426, 426, 426, 426, 435, 435, 435, 435, 937, 937, 937, 937, 976, 976, 976, 976, 990, 990, 990, 990, 1005, 1005, 1005, 1005]}, "dispersion_cm-1": {"(ζ, 0, 0)": {"ζ = 0": [0, 0, 0, 14, 30, 34, 44, 48, 50, 51, 53, 62, 64, 67, 74, 74, 75, 80, 85, 85, 91, 94, 96, 101, 101, 101, 103, 105, 107, 110, 115, 119, 119, 125, 126, 142, 373, 376, 377, 380, 380, 382, 382, 385, 419, 419, 420, 424, 427, 428, 428, 430, 433, 436, 437, 437, 938, 938, 938, 939, 964, 964, 974, 975, 978, 980, 986, 990, 993, 1009, 1024, 1027], "ζ = 1/4*": [14, 15, 23, 29, 29, 34, 40, 47, 49, 50, 53, 61, 61, 70, 70, 74, 77, 79, 82, 89, 90, 91, 97, 97, 98, 100, 103, 106, 107, 109, 117, 120, 125, 125, 126, 140, 374, 376, 377, 379, 380, 381, 382, 385, 419, 419, 421, 425, 426, 428, 429, 430, 433, 435, 437, 437, 938, 938, 938, 939, 964, 964, 975, 977, 977, 980, 984, 988, 996, 1007, 1025, 1027], "ζ = 1/2": [24, 24, 27, 27, 36, 36, 47, 47, 52, 52, 52, 52, 59, 59, 76, 76, 76, 76, 82, 82, 94, 94, 96, 96, 100, 100, 103, 103, 108, 108, 121, 121, 122, 122, 135, 135, 376, 376, 377, 377, 381, 381, 384, 384, 419, 419, 424, 424, 427, 427, 429, 429, 434, 434, 437, 437, 938, 938, 938, 938, 964, 964, 976, 976, 981, 981, 983, 983, 1002, 1002, 1026, 1026]}, "(0, ζ, 0)": {"ζ = 0": [0, 0, 0, 14, 30, 44, 48, 50, 51, 51, 53, 56, 64, 64, 74, 74, 75, 80, 85, 85, 91, 94, 95, 101, 101, 101, 103, 107, 110, 115, 119, 119, 119, 123, 125, 128, 373, 376, 377, 380, 380, 382, 382, 385, 419, 419, 420, 424, 427, 428, 428, 430, 433, 435, 436, 437, 938, 938, 938, 939, 964, 974, 975, 977, 978, 980, 990, 993, 1000, 1005, 1009, 1024], "ζ = 1/4*": [15, 16, 25, 39, 40, 41, 45, 46, 49, 56, 57, 64, 67, 68, 68, 72, 74, 79, 79, 84, 85, 92, 96, 101, 101, 109, 110, 112, 114, 115, 116, 121, 123, 124, 125, 133, 373, 375, 376, 378, 380, 382, 384, 386, 418, 419, 421, 423, 424, 427, 428, 429, 433, 436, 436, 436, 937, 937, 938, 938, 972, 973, 976, 981, 984, 985, 989, 994, 998, 1003, 1006, 1018], "ζ = 1/2": [27, 27, 31, 31, 43, 43, 49, 49, 59, 59, 62, 62, 64, 64, 68, 68, 74, 74, 79, 79, 89, 89, 99, 99, 105, 105, 107, 107, 121, 121, 126, 126, 128, 128, 130, 130, 373, 373, 376, 376, 381, 381, 386, 386, 416, 416, 422, 422, 426, 426, 426, 426, 434, 434, 436, 436, 937, 937, 937, 937, 975, 975, 983, 983, 987, 987, 992, 992, 1002, 1002, 1005, 1005]}, "(0, 0, ζ)": {"ζ = 0": [0, 0, 0, 14, 30, 34, 44, 48, 50, 51, 51, 53, 64, 64, 74, 74, 75, 80, 85, 86, 91, 94, 95, 101, 101, 103, 105, 107, 110, 114, 115, 119, 123, 125, 126, 130, 373, 376, 377, 380, 380, 382, 382, 385, 419, 419, 421, 424, 427, 428, 428, 430, 433, 435, 436, 437, 938, 938, 938, 939, 964, 964, 974, 975, 977, 978, 990, 993, 1000, 1009, 1016, 1026], "ζ = 1/4*": [8, 17, 20, 25, 38, 38, 45, 46, 53, 53, 56, 58, 62, 70, 73, 74, 74, 77, 78, 90, 92, 92, 94, 96, 97, 100, 101, 108, 110, 114, 117, 119, 122, 126, 128, 129, 373, 375, 377, 379, 379, 379, 385, 386, 419, 419, 421, 423, 428, 428, 429, 429, 433, 435, 436, 437, 938, 938, 938, 939, 965, 965, 975, 975, 977, 978, 987, 991, 1004, 1011, 1015, 1024], "ζ = 1/2": [16, 16, 25, 25, 43, 43, 51, 51, 55, 55, 63, 63, 69, 69, 73, 73, 75, 75, 79, 79, 90, 90, 96, 96, 96, 96, 104, 104, 110, 110, 116, 116, 127, 127, 128, 128, 374, 374, 378, 378, 378, 378, 386, 386, 420, 420, 421, 421, 428, 428, 429, 429, 434, 434, 437, 437, 938, 938, 939, 939, 966, 966, 975, 975, 978, 978, 987, 987, 1011, 1011, 1017, 1017]}}, "density_of_states": {"bin_width_cm-1": 100, "percent_of_modes": [34, 16, 0, 11, 17, 0, 0, 0, 0, 18, 4]}, "mean_frequency_cm-1": 371, "mean_frequency_by_element_cm-1": {"Rb": 73, "Mn": 439, "O": 428}, "debye_temperature_of_the_mean_frequency_K": 711, "widest_gap_cm-1": 500, "branch_groups": [{"branches": 36, "range_cm-1": [0, 142], "kinetic_energy_percent": {"O": 51, "Rb": 33, "Mn": 16}}, {"branches": 8, "range_cm-1": [373, 387], "kinetic_energy_percent": {"O": 100}}, {"branches": 12, "range_cm-1": [416, 437], "kinetic_energy_percent": {"O": 79, "Mn": 21}}, {"branches": 4, "range_cm-1": [937, 939], "kinetic_energy_percent": {"O": 100}}, {"branches": 12, "range_cm-1": [964, 1027], "kinetic_energy_percent": {"O": 68, "Mn": 32}}], "zero_point_energy_meV_per_atom": 68.9, "vibrational_free_energy_meV_per_atom": {"50 K": 68, "100 K": 63, "200 K": 44, "298 K": 18, "600 K": -98, "1000 K": -305}, "vibrational_entropy_J_per_K_mol_atoms": {"50 K": 5.9, "100 K": 12.8, "200 K": 22.3, "298 K": 29.2, "600 K": 43.6, "1000 K": 55.4}, "isochoric_heat_capacity_J_per_K_mol_atoms": {"50 K": 8.1, "100 K": 11.7, "200 K": 15.9, "298 K": 18.5, "600 K": 22.4, "1000 K": 23.9}, "isochoric_specific_heat_at_298_K_J_per_g_K": 0.543, "mean_on_site_force_constant_N_per_m": {"Rb": 31, "Mn": 1142, "O": 286}, "rms_displacement_along_one_axis_at_298_K_Å": null, "rms_displacement_along_one_axis_at_0_K_Å": null, "rms_displacement_by_axis_at_298_K_Å": null}, "ground_state": {"method": "r²SCAN", "program": "dft", "energy_above_hull_meV_per_atom": 12, "magnetic_order": "none"}, "notes_on_the_results": {"notes": ["The mode of 14 cm⁻¹ at Γ is within the calculation's noise of zero, and so might be imaginary.", "The zone's boundary is listed only where a wave doubles the cell. The softest mode there has 42% of its kinetic energy on O, 30% on Rb and 28% on Mn, and moves the atoms mostly along b. O moves furthest.", "A mode at Γ or on the zone's boundary is too soft, beside the calculation's noise, to be sure of its frequency or that it's real, so the displacements are unsettled and may be far off, and the sums at 50 to 200 K are less sure than the rest."]}, "run_times": {"this_property": ["r²SCAN single point (24 atoms, 64 k-points): 26 s on 4 vCPUs (AMD EPYC).", "r²SCAN single point, 93 runs: from 12 s (24 atoms, 64 k-points) to 45 s (48 atoms, 32 k-points) on 16 vCPUs, summing to 44 min.", "r²SCAN DFPT permittivity and Born charges with their ground state (24 atoms, 54 k-points, further k-points of its own for the field's response): 29 s on 16 vCPUs (AMD EPYC).", "phonopy, phonon spectrum and thermal properties from given force constants (24 atoms): 5 s on 4 vCPUs (AMD EPYC).", "phonopy, phonon density of states from given force constants (24 atoms): 2 s on 4 vCPUs (AMD EPYC).", "phonopy, phonon dispersion from given force constants (24 atoms): 2 s on 4 vCPUs (AMD EPYC).", "Together these used 12 vCPU-hours."]}}